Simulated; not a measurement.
{"step": "SiCl2F2* → SiClF2* + Cl*", "face": "C49-TiSi₂(021)", "about": "Part of a network of reactions for the thermal atomic layer deposition of TiSi2 on itself. The slab was cut from the crystal at rev-vdW-DF2's lattice (a = 3.537, b = 13.585, c = 3.572 Å), and is 8.6 Å thick, with its lowest 56% of atoms held and Si outermost. In rev-vdW-DF2 it had the lowest surface energy, by only 0.1%, of 34 endings of 9 low-index faces that aren't polar, each in its smallest cell, at chemical potentials midway between those of the film's equilibria with its two neighbouring solids. In rev-vdW-DF2's tests of this slab with Cl, CO and an adatom, a finer k-mesh than the energies' moved an energy of adsorption by up to 0.010 eV (0.7%), a wider cell (where the site was the same) by 0.01 eV (0.8%), and more held layers by 0.04 eV (3.3%), where the percentages are of those energies' mean size. By rev-vdW-DF2's static energies this ending would take up more Si even at the film's Si-poor limit, so a lone fragment here binds to a face that would probably be partly covered. The solid TiSi2 of a cycle's reactions is the usual form, against which this one's static energy is -0.015 eV an atom in rev-vdW-DF2. The film is taken to be this form of the crystal, though it may grow in another, or be amorphous.", "method": "Plane-wave PAW DFT in our DFT code. rev-vdW-DF2 made the structures and vibrations, from starts that learned potentials proposed, and r²SCAN+rVV10, optB88-vdW and RPBE are single points on those structures. optB88-vdW is close kin to rev-vdW-DF2, so their agreement shows little, and RPBE has no dispersion, so it binds large fragments too weakly. A star marks what is adsorbed. Each fragment is alone in its cell on a clean face, where a film that grows is crowded and rough. Energies are electronic, with no zero-point energy unless they say so. The slab is Ti30Si60, with its lowest 50 atoms held, in a cell of 1.36 nm² by 27.5 Å, with a dipole correction. Its k-mesh is 2×2 shifted for structures and 3×3 for energies, which are extrapolated from a Gaussian smearing of 0.2 eV. Each energy had a search for lower electronic states. rev-vdW-DF2's also tested for a magnet, and the other methods have spin only where it found one. Wavenumbers are with the slab held still, so by the reduced mass the stretch of a bond to one of its atoms is too low, by up to about half where that atom is much the lighter. Reactants and products are each at their lowest found, and apart, from runs that aren't among those timed here. For a metal complex that any cycle doses, a whole silane, H2, O2, O3 and N2O, that is only among the forms in which it lands from the gas. Free molecules and solids were relaxed in rev-vdW-DF2 too, in cells and meshes of their own, and each method has one cutoff for them and the slab. Atoms count as bonded within 1.22 times the sum of their covalent radii plus 0.1 Å, and hollows of different stacking aren't told apart.", "search": "The learned potential PET-MAD began 18 scans and 40 guesses with the bonds half made, and refined the lowest, which it also tried at 24 other places. Another learned potential climbed from 32 copies of the lowest tops. DFT tried 2 of the lowest paths, and a lower one may exist. Moves between sites and conformers are taken to be faster than the step. One calculator jumped between all these structures, which is the likely cause of any warning on its trajectory's energy.", "known_errors": ["Against 15 barriers of small molecules on Ru, Rh, Ir and NiAl, derived from measurements (three are those of functionals that match molecular beams, one of them RPBE), the mean absolute error was 0.41 eV (46% of the mean size) in rev-vdW-DF2, 0.50 (55%) in r²SCAN+rVV10, 0.35 (39%) in optB88-vdW and 0.16 (18%) in RPBE. On average rev-vdW-DF2 put the 7 from the gas 0.56 eV (77%) too low, the 5 splittings on the surface 0.29 eV (31%) too low and the 3 recombinations 0.28 eV (22%) too high. In rev-vdW-DF2, 29 differences between them of over 0.2 eV (0.87 on average) were 58% off, and 86% had the right sign. So rev-vdW-DF2 missed our pass mark (0.2 eV and 25%, with differences under 50% off and 85% right in sign). RPBE met it. Trends between faces are barely tested. No measured case had a halogen, a precursor or a large ligand, or was on Mo or a silicide.", "A random 162 steps were searched again on PET-MAD alone, about three times as hard and from another seed. In rev-vdW-DF2 its top was over 0.1 eV lower (about 14% of a typical barrier) in 24, and that much higher in 11. Only 10 of the lower ones were converged saddles that lead to the products, and those were at most 0.5 eV lower.", "As a test of the program alone, VASP made r²SCAN+rVV10 single points on the same structures for 1099 steps of smaller fragments without spin. Its barriers differed from our DFT code's by a mean 0.004 eV (0.6% of their mean size), and by at most 0.03."], "outcome": "The top is a saddle that was converged on DFT's forces, with a negative curvature along its mode. DFT relaxations from its two sides gave the structures before and after it. Those could stop at 0.05 eV/Å, so either may be a shelf and no true minimum. The saddle's mode hardly changes the reacting Si–Cl distance, so it's mainly another motion, such as a turn, a slide or an approach to the slab.", "top_above_the_reactants_eV": {"rev-vdW-DF2": 0.5, "r²SCAN+rVV10": 0.55, "optB88-vdW": 0.52, "RPBE": 0.84, "range": "0.34 eV, 56% of their mean size (0.05 eV without RPBE)"}, "top_above_the_free_molecule_eV": {"rev-vdW-DF2": 0.21, "r²SCAN+rVV10": 0.24, "optB88-vdW": 0.13, "RPBE": 0.98, "range": "0.85 eV, 218% of their mean size (0.11 eV without RPBE)", "signs": "agree"}, "reaction_energy_eV": {"rev-vdW-DF2": -1.11, "r²SCAN+rVV10": -1.2, "optB88-vdW": -1.05, "RPBE": -0.63, "range": "0.57 eV, 57% of their mean size (0.15 eV without RPBE)", "signs": "agree"}, "rates": {"about": "By transition-state theory, at kT/h over the highest in free energy of the top and the two sides, with no tunnelling, diffusion or count of equivalent paths. Where two fragments meet, a constant is per site, and is to be multiplied by both coverages. The adsorbate's atoms vibrate harmonically on a rigid slab, with imaginary modes and those under 50 cm⁻¹ raised to that, which understates the entropy of what is loosely bound.", "°C": [200, 300, 400], "forward": {"rev-vdW-DF2_zero_point_change_to_the_top_eV": -0.03, "rev-vdW-DF2_prefactor_over_the_top_at_300_°C_per_s": "7.7e+11", "log10_rate_constant_per_s": {"rev-vdW-DF2": [6.9, 7.8, 8.4], "r²SCAN+rVV10": [6.4, 7.3, 8.0], "optB88-vdW": [6.7, 7.6, 8.3], "RPBE": [3.2, 4.7, 5.8], "range": [3.7, 3.1, 2.6], "range_without_RPBE": [0.5, 0.5, 0.4]}}, "backward": {"rev-vdW-DF2_zero_point_change_to_the_top_eV": -0.01, "rev-vdW-DF2_prefactor_over_the_top_at_300_°C_per_s": "3.0e+12", "log10_rate_constant_per_s": {"rev-vdW-DF2": [-4.5, -1.6, 0.5], "r²SCAN+rVV10": [-6.0, -2.8, -0.5], "optB88-vdW": [-4.0, -1.1, 0.9], "RPBE": [-3.1, -0.3, 1.6], "range": [2.9, 2.5, 2.1], "range_without_RPBE": [2.0, 1.7, 1.4]}}, "from_the_gas": {"about": "Of an ideal gas that is trapped at every collision, and then either leaves or takes this step, on 15 sites a nm².", "collisions_per_site_and_s_at_10_Pa": [6900.0, 6300.0, 5800.0], "log10_chance_per_collision": {"rev-vdW-DF2": [-6.7, -6.1, -5.7], "r²SCAN+rVV10": [-7.0, -6.4, -5.9], "optB88-vdW": [-5.8, -5.4, -5.1], "RPBE": [-14.9, -12.9, -11.5], "range": [9.1, 7.5, 6.4], "range_without_RPBE": [1.2, 1.0, 0.8]}}}, "in_rev-vdW-DF2": {"apart": {"SiCl2F2*": "no bond to the slab", "Cl*": "Cl to 1 Si and 1 Ti", "SiClF2*": "Si to 1 Si"}, "along_the_path": {"before": {"eV_against_the_top_on_the_structures_mesh": -0.45, "parting_Si2–Cl4_Å": 2.02, "bonded": "no bond to the slab"}, "top": {"eV_against_the_top_on_the_structures_mesh": 0.0, "parting_Si2–Cl4_Å": 2.09, "bonded": "Si to 1 Si; F to 1 Ti"}, "after": {"eV_against_the_top_on_the_structures_mesh": -1.07, "parting_Si2–Cl4_Å": 3.56, "bonded": "Si to 1 Si; F to 1 Ti; Cl to 1 Si"}}, "at_the_top": {"bonds_to_the_slab_Å": {"Si2–Si(s)": [2.69], "F3–Ti(s)": [2.35]}, "own_bonds_Å": {"F1–Si2": 1.61, "Si2–F3": 1.67, "Si2–Cl4": 2.09, "Si2–Cl5": 2.08}, "bader_charge_e": -0.36, "bader_charges_e": {"F1": -0.87, "Si2": 2.87, "F3": -0.9, "Cl4": -0.73, "Cl5": -0.73}, "work_function_eV": {"clean": 4.95, "with_it": 5.49}, "d_band_centre_of_the_bonded_atoms_when_clean_eV": 1.01, "largest_move_of_a_slab_atom_Å": 0.17, "wavenumbers_cm-1": "53i 27 36 44 89 90 155 192 239 267 315 425 489 660 839", "structure_Å": "F1 0.00 0.00 2.25; Si2 1.54 -0.46 2.23; F3 2.62 0.51 1.39; Cl4 1.89 -2.48 2.59; Cl5 2.12 0.29 4.08; Si(s) 1.02 -1.19 -0.31; Ti(s) 2.82 0.85 -0.93"}}, "notes": ["SiCl2F2* is taken as it lands from the gas, with no full bond from its Si to the slab. A form with one may be much lower, and may be the one in which it lands on another face.", "In RPBE the reactant lies above the free molecule at this structure, so that method's rates here mean little."], "run_times": ["a search for a fragment's poses with the learned potential PET-MAD (95 atoms): 520 s on 16 vCPUs (AMD EPYC).", "a search for a step's saddles with the learned potential PET-MAD (95 atoms): 1,471 s on 16 vCPUs (AMD EPYC).", "rev-vdW-DF2 search for a saddle and its ends in our DFT code, with the learned potential PET-MAD choosing the steps (95 atoms): 1,599 s on 16 vCPUs (Intel Xeon).", "rev-vdW-DF2 relaxation of a slab in our DFT code (90 atoms): 52 s on 16 vCPUs (Intel Xeon).", "rev-vdW-DF2 single point on a slab in our DFT code, with a search for lower electronic states, 3 runs (90 to 95 atoms): 22 to 369 s each on 16 vCPUs (AMD EPYC).", "r²SCAN+rVV10 single point on a slab in our DFT code, with a search for lower electronic states, 2 runs (90 to 95 atoms): 124 to 261 s each on 16 vCPUs (AMD EPYC, Intel Xeon).", "optB88-vdW single point on a slab in our DFT code, with a search for lower electronic states, 2 runs (90 to 95 atoms): 68 to 88 s each on 16 vCPUs (AMD EPYC, Intel Xeon).", "RPBE single point on a slab in our DFT code, with a search for lower electronic states, 2 runs (90 to 95 atoms): 38 to 69 s each on 16 vCPUs (AMD EPYC).", "searches for saddles and their ends with a learned potential, and not DFT (95 atoms): 27 s on one shared H100.", "rev-vdW-DF2 force constants of an adsorbate by finite differences in our DFT code (95 atoms): 2,043 s on 16 vCPUs (Intel Xeon)."]}